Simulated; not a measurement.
{"formula": "La3NiPt2Sn3", "space_group": "P-62m", "property": "Bader charges", "method": {"name": "r²SCAN, with Bader's analysis of the density", "program": "our DFT code", "known_error": "In our tests on over 100 crystals, our DFT code's and VASP's mean charges of an element differed by 0.01 e in the median, and by about 0.3 e at most, in perchlorates, where our DFT code's match a calculation with all the electrons."}, "notes": ["A Bader charge is not an oxidation state: in a salt it's usually smaller, and in an alloy it also counts how the atoms share the space.", "Our own script averages the atoms' charges, and gives any maximum of the density on a bond between two like atoms of a non-metal or metalloid to those atoms.", "Electrons between the atoms, as in an electride, count as an atom's unless the density has a maximum there.", "The values leave out spin–orbit coupling."], "structure": {"cell": {"a": 7.695, "c": 4.105}, "sites": [["La", "3f", 0.414, 0, 0], ["Ni", "1a", 0, 0, 0], ["Pt", "2d", "1/3", "2/3", 0.5], ["Sn", "3g", 0.7629, 0, 0.5]], "relaxed_in": "r²SCAN", "starting_structure": "a calculated one from the Open Quantum Materials Database"}, "values": {"mean_charges_e": {"La": 1.5, "Ni": -0.6, "Pt": -1.54, "Sn": -0.27}, "mean_basin_volumes_Å3": {"La": 21.4, "Ni": 16.6, "Pt": 27.4, "Sn": 25.0}}, "ground_state": {"method": "r²SCAN", "program": "our DFT code", "energy_above_hull_meV_per_atom": 0, "magnetic_order": "none"}, "run_times": {"this_property": ["Our DFT code, r²SCAN single point with Bader charges (9 atoms, 588 k-points): 46 s on 4 vCPUs (AMD EPYC)."]}}